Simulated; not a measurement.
{"formula": "Na2Cu2UTe4", "space_group": "C2/m", "property": "Bader charges", "method": {"name": "r²SCAN+rVV10, with Bader's analysis of the density", "program": "our DFT code", "known_error": "In our tests on over 100 crystals, our DFT code's and VASP's mean charges of an element differed by 0.01 e in the median, and by about 0.3 e at most, in perchlorates, where our DFT code's match a calculation with all the electrons."}, "notes": ["Sites are numbered by element in the order of the structure's list, and are given only where an element's atoms differ by 0.05 e or more.", "A Bader charge is not an oxidation state: in a salt it's usually smaller, and in an alloy it also counts how the atoms share the space.", "Our own script averages the atoms' charges, and gives any maximum of the density on a bond between two like atoms of a non-metal or metalloid to those atoms.", "Electrons between the atoms, as in an electride, count as an atom's unless the density has a maximum there.", "The values leave out spin–orbit coupling.", "The remaining notes are on the crystal's structure and ground state.", "A partly filled 5f shell has several states in r²SCAN, and a calculation can end in one that is up to 0.1 eV per atom above the lowest, with another gap and another ranking of the magnetic orders. In our tests, r²SCAN's volumes for metals with moments on uranium ran from 4% too small to 7% too large.", "DFT can miss strong correlation in the 5f bands of uranium, so the real states at the Fermi level may be quite different.", "r²SCAN+rVV10 can give a metal moments that are too large, or that the real one lacks, and can choose the wrong order."], "caution": "The crystal's structure or ground state is in some doubt; see the notes after the results.", "structure": {"cell": {"a": 15.379, "b": 4.245, "c": 8.071, "beta": 113.31}, "sites": [["Na", "4i", 0.13, 0, 0.5604], ["Cu", "4i", 0.31, 0, -0.0018], ["U", "2a", 0, 0, 0], ["Te", "4i", 0.2136, 0, 0.2115], ["Te", "4i", 0.4819, 0, 0.2548]], "relaxed_in": "r²SCAN+rVV10", "starting_structure": "a calculated one from the Alexandria database"}, "values": {"mean_charges_e": {"Na": 0.86, "Cu": 0.19, "U": 1.7, "Te": -0.95}, "charges_of_unlike_sites_e": {"Te1": -0.86, "Te2": -1.04}, "mean_basin_volumes_Å3": {"Na": 10.5, "Cu": 15.5, "U": 22.1, "Te": 42.0}}, "ground_state": {"method": "r²SCAN+rVV10", "program": "our DFT code", "energy_above_hull_meV_per_atom": 12, "magnetic_order": "antiferromagnetic"}, "notes_on_the_results": {"notes": ["The remaining notes are on the crystal's structure and ground state.", "The ground state's moments on uranium are the spins alone, without the orbital moments that spin–orbit coupling brings. The real moments on uranium, and their order, may be quite different, and in many such metals they vanish."]}, "run_times": {"this_property": ["Our DFT code, r²SCAN+rVV10 single point with Bader charges (18 atoms, 216 k-points, spin-polarised): 2.1 min on 16 vCPUs (AMD EPYC)."]}}